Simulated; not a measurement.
{"title": "The residual resistivity of Ta (bcc) with Si on sites of Ta, 12.0 for each 100 of all its sites", "composition, at.%": {"Ta": 88.0, "Si": 12.0}, "the perfect crystal": "Ta (bcc), Im-3m (229)", "series": ["The residual resistivity of Ta (bcc) with Si on sites of Ta", "The residual resistivity of Ta (bcc) with defects, about 12 for each 100 of all the crystal's sites", "The residual resistivity of metals with Si on sites of the host, about 12 for each 100 of all the crystal's sites"], "method": "The Kubo–Greenwood formula, summed by our own script on the levels and velocities of plane-wave PAW DFT in VASP 6.6.1, in r²SCAN, PBEsol and LDA, all on structures that PBEsol relaxed at 400 eV on 2×2×2 k-points. Each method has one self-consistent run on each cell, on 8 other inequivalent k-points, at 400 eV, with a Gaussian smearing of 0.1 eV and the PBE PAW datasets Si and Ta. The runs have no spin, and no moments were tried. A periodic cell conducts perfectly by itself, so each one's conductivity, as a mean over directions, was summed with an added scattering rate η of 0.1 to 0.5 eV (a Lorentzian's half width), and fitted to 1/(ρ + aη) + cη. The result is the cells' mean ρ, and the extrapolation is our own. The atoms are at rest, so it leaves out phonons, as well as grain boundaries, surfaces, spin–orbit coupling and localisation beyond the cell.", "structures found by": "Three supercells of different shapes each had 200 Ta sites. In each, 24 random Ta atoms were replaced by Si. Each cell was shaken and relaxed on the learned potential PET-MAD, and PBEsol then relaxed its atoms and its cell. The disorder is frozen in, and wasn't annealed. We didn't calculate whether the crystal would hold so much, or would hold it in this form, so a real film may instead have other defects, clusters or a second phase.", "our tests": "We compared about 680 of our results with about 3 defects for each 100 sites, in PBEsol, with the dilute limit by another method and program, which they needn't match exactly. In hosts with ample carriers, about 530 defects with no spin gave a median of 0.99 times that limit, with four fifths between 0.78 and 1.22 times, and all between 0.3 and 2.5. Another 70 weak scatterers, whose limit is under 5 µΩ·cm, gave 0.8 to 2.3 times, and 34 that were run with spin 0.2 to 1.9. In semimetals and other hosts with few carriers, 46 gave 0.1 to 3.3 times. That leaves out the cases that we call unresolved and ten whose guests lay in another place, and no larger amount was compared. The functionals share these errors, so their spread is no bound on them.", "lab check": "This method narrowly passed its lab check on crystals. r²SCAN (or PBEsol, for three with moments) was off by a factor of 1.32 on average, where our limit for passing is 1.35, against the measured residual resistivities of 21 crystals with 2 to 26% of vacancies or solutes. It gave 0.6 to 1.3 times the measured value, but 3.5 times for one nitride whose perfect crystal is unstable. It put in the right order all ten pairs that differ only in amount, and whose measured values differ by over 20%. None had interstitials or exchanged atoms, and none was of NiAl, TiN, Ru, Mo, Rh or Ir.", "results": {"r²SCAN": {"the residual resistivity, in µΩ·cm": 68.4, "the same from each cell alone, µΩ·cm": [71.9, 70.7, 62.5], "the same from η of 0.2 to 0.6 eV, µΩ·cm": 69.1, "the same for the perfect crystal, which should give zero, µΩ·cm": 0.0, "states at the Fermi level, per eV and atom": 0.89, "the perfect crystal's states there": 1.2}, "PBEsol": {"the residual resistivity, in µΩ·cm": 65.8, "the same from each cell alone, µΩ·cm": [69.7, 67.7, 59.9], "the same from η of 0.2 to 0.6 eV, µΩ·cm": 66.5, "the same for the perfect crystal, which should give zero, µΩ·cm": 0.0, "states at the Fermi level, per eV and atom": 0.94, "the perfect crystal's states there": 1.3}, "LDA": {"the residual resistivity, in µΩ·cm": 64.7, "the same from each cell alone, µΩ·cm": [68.8, 66.5, 58.7], "the same from η of 0.2 to 0.6 eV, µΩ·cm": 65.4, "the same for the perfect crystal, which should give zero, µΩ·cm": 0.0, "states at the Fermi level, per eV and atom": 0.93, "the perfect crystal's states there": 1.3}}, "the methods' range, as % of their mean": 6, "the resistivity over the number of defects for each 100 of all the sites, µΩ·cm": {"r²SCAN": 5.7, "PBEsol": 5.5, "LDA": 5.4}, "each element's rough share of the states at the Fermi level within the atoms' spheres, in r²SCAN, %": {"Ta": 100, "Si": 0}, "the relaxed cells, in PBEsol": {"density, g/cm³": 15.8, "the perfect crystal's density, g/cm³": 17.1, "swelling over the perfect crystal with as many sites, % by volume (unsure by 0.5 points or more)": -2.8, "the largest principal strain of any cell against the perfect crystal, at equal volumes, % (unsure by up to 2 points)": 0.8, "rms move of the atoms from their sites, Å": 0.15, "shortest and typical distance from an atom of the first element to the nearest of the second, Å": {"Si–Si": [2.65, 3.39], "Si–Ta": [2.48, 2.69], "Ta–Ta": [2.64, 2.77]}}, "the first cell": {"vectors, Å": [[-3.242, -6.489, -13.02], [3.244, -13.003, 6.522], [-14.485, -1.616, 4.853]], "atoms, Å": [["Si", -1.35, -14.73, -8.1], ["Si", -12.88, -12.97, -6.34], ["Si", -12.82, -19.51, 0.22], ["Si", -9.7, -16.22, -3.06], ["Si", -14.28, -14.48, -1.77], ["Si", -9.8, -9.82, -6.63], ["Si", -1.73, -8.24, -8.2], ["Si", 0.02, -13.04, -3.27], ["Si", -6.37, -16.27, 3.27], ["Si", -0.05, -12.98, 0.28], ["Si", -14.63, -7.86, -1.74], ["Si", -12.91, -9.79, -0.2], ["Si", -3.15, -6.67, -3.5], ["Si", -3.26, -12.92, 3.38], ["Si", -12.87, -9.63, 3.42], ["Si", -11.12, -11.55, 5.03], ["Si", -3.23, -6.62, 0.22], ["Si", -6.45, -13.17, 6.45], ["Si", -9.94, -6.45, 2.98], ["Si", -6.26, -6.48, 3.21], ["Si", -1.57, -1.39, -1.6], ["Si", -9.46, -12.89, 9.47], ["Si", -6.59, -9.45, 6.2], ["Si", -1.81, -8.1, 4.82], ["Ta", -9.74, -19.47, -3.3], ["Ta", -8.2, -17.8, -4.95], ["Ta", -6.46, -16.22, -6.5], ["Ta", -6.49, -19.49, -3.24], ["Ta", -4.89, -17.83, -4.89], ["Ta", -3.17, -16.14, -6.59], ["Ta", -1.59, -17.8, -4.88], ["Ta", -14.48, -14.66, -4.91], ["Ta", -14.33, -18.06, -1.69], ["Ta", -12.86, -16.29, -3.31], ["Ta", -11.21, -14.65, -4.88], ["Ta", -9.73, -13.01, -6.59], ["Ta", -8.07, -11.36, -8.13], ["Ta", -6.45, -9.72, -9.8], ["Ta", -4.84, -8.08, -11.42], ["Ta", -11.36, -17.95, -1.64], ["Ta", -8.17, -14.7, -4.93], ["Ta", -6.45, -12.99, -6.5], ["Ta", -4.84, -11.45, -8.18], ["Ta", -3.26, -9.79, -9.81], ["Ta", -8.09, -17.91, -1.62], ["Ta", -6.47, -16.24, -3.27], ["Ta", -4.82, -14.62, -4.9], ["Ta", -3.2, -13.12, -6.64], ["Ta", -1.61, -11.44, -8.17], ["Ta", -4.85, -17.89, -1.62], ["Ta", -3.2, -16.21, -3.29], ["Ta", -1.43, -14.55, -5.05], ["Ta", -0.02, -16.14, -3.27], ["Ta", -16.13, -9.7, -6.49], ["Ta", -14.6, -8.06, -8.16], ["Ta", -14.49, -11.31, -4.87], ["Ta", -12.89, -9.8, -6.52], ["Ta", -11.37, -8.14, -8.17], ["Ta", -12.86, -12.98, -3.35], ["Ta", -11.24, -11.35, -4.9], ["Ta", -8.1, -8.16, -8.13], ["Ta", -6.45, -6.46, -9.79], ["Ta", -12.92, -16.19, -0.06], ["Ta", -11.36, -14.59, -1.64], ["Ta", -9.66, -13.04, -3.27], ["Ta", -8.09, -11.37, -4.92], ["Ta", -6.41, -9.78, -6.53], ["Ta", -4.79, -8.14, -8.14], ["Ta", -3.25, -6.49, -9.74], ["Ta", -11.25, -17.82, 1.62], ["Ta", -9.69, -16.23, -0.04], ["Ta", -8.01, -14.6, -1.6], ["Ta", -6.41, -12.99, -3.25], ["Ta", -4.78, -11.39, -4.88], ["Ta", -3.15, -9.81, -6.53], ["Ta", -8.05, -17.87, 1.59], ["Ta", -6.43, -16.25, 0.0], ["Ta", -4.77, -14.6, -1.62], ["Ta", -3.09, -13.0, -3.31], ["Ta", -1.48, -11.46, -4.92], ["Ta", -3.21, -16.24, 0.01], ["Ta", -1.53, -14.53, -1.57], ["Ta", 0.0, -16.21, 0.07], ["Ta", -14.51, -8.16, -4.82], ["Ta", -12.97, -6.51, -6.51], ["Ta", -14.47, -11.48, -1.7], ["Ta", -12.94, -9.7, -3.16], ["Ta", -11.3, -8.16, -4.89], ["Ta", -9.7, -6.54, -6.53], ["Ta", -12.88, -12.98, 0.04], ["Ta", -11.28, -11.36, -1.68], ["Ta", -9.65, -9.74, -3.25], ["Ta", -8.07, -8.14, -4.92], ["Ta", -6.43, -6.52, -6.54], ["Ta", -4.83, -4.82, -8.14], ["Ta", -12.96, -16.13, 3.3], ["Ta", -11.3, -14.6, 1.62], ["Ta", -9.68, -12.98, 0.01], ["Ta", -8.04, -11.37, -1.64], ["Ta", -6.41, -9.76, -3.27], ["Ta", -4.81, -8.17, -4.94], ["Ta", -3.14, -6.51, -6.54], ["Ta", -9.67, -16.25, 3.24], ["Ta", -8.01, -14.64, 1.63], ["Ta", -6.41, -12.96, 0.02], ["Ta", -4.74, -11.34, -1.64], ["Ta", -3.12, -9.71, -3.31], ["Ta", -1.44, -8.16, -5.03], ["Ta", -4.78, -14.6, 1.67], ["Ta", -3.13, -12.97, 0.03], ["Ta", -1.48, -11.39, -1.61], ["Ta", -14.36, -11.25, 1.61], ["Ta", -1.65, -14.64, 1.74], ["Ta", 1.62, -14.61, 1.69], ["Ta", -16.15, -6.37, -3.35], ["Ta", -12.9, -6.49, -3.25], ["Ta", -11.25, -8.11, -1.62], ["Ta", -9.67, -6.48, -3.28], ["Ta", -8.04, -4.89, -4.88], ["Ta", -12.9, -13.09, 3.31], ["Ta", -11.38, -11.31, 1.67], ["Ta", -9.69, -9.76, 0.03], ["Ta", -8.01, -8.1, -1.61], ["Ta", -6.37, -6.53, -3.27], ["Ta", -4.82, -4.87, -4.86], ["Ta", -11.25, -14.56, 4.93], ["Ta", -9.71, -12.98, 3.24], ["Ta", -8.08, -11.34, 1.67], ["Ta", -6.44, -9.74, -0.01], ["Ta", -4.71, -8.05, -1.64], ["Ta", -1.64, -4.86, -4.84], ["Ta", -9.7, -16.24, 6.49], ["Ta", -8.04, -14.65, 4.82], ["Ta", -6.4, -13.02, 3.32], ["Ta", -4.84, -11.38, 1.66], ["Ta", -3.17, -9.74, 0.01], ["Ta", -1.6, -8.11, -1.63], ["Ta", -4.78, -14.66, 4.89], ["Ta", -1.64, -11.32, 1.69], ["Ta", 0.05, -9.76, 0.01], ["Ta", -1.6, -14.6, 4.91], ["Ta", -0.03, -12.94, 3.27], ["Ta", 1.63, -11.34, 1.67], ["Ta", -14.53, -4.86, -1.65], ["Ta", -14.46, -8.16, 1.57], ["Ta", -12.94, -6.5, -0.05], ["Ta", -11.27, -4.88, -1.65], ["Ta", -11.43, -8.24, 1.57], ["Ta", -9.7, -6.51, 0.03], ["Ta", -8.01, -4.89, -1.61], ["Ta", -6.45, -3.28, -3.24], ["Ta", -9.8, -9.76, 3.29], ["Ta", -8.09, -8.06, 1.69], ["Ta", -6.37, -6.52, 0.06], ["Ta", -4.72, -4.97, -1.63], ["Ta", -3.19, -3.2, -3.18], ["Ta", -11.2, -14.56, 8.14], ["Ta", -9.49, -13.0, 6.56], ["Ta", -8.02, -11.38, 4.88], ["Ta", -6.49, -9.69, 3.32], ["Ta", -4.85, -8.21, 1.64], ["Ta", -1.73, -5.14, -1.62], ["Ta", -8.0, -14.69, 8.12], ["Ta", -4.94, -11.33, 5.0], ["Ta", -3.25, -9.79, 3.28], ["Ta", -1.57, -8.18, 1.68], ["Ta", 0.0, -6.5, 0.06], ["Ta", -3.25, -12.97, 6.51], ["Ta", -1.61, -11.33, 4.91], ["Ta", 0.06, -9.67, 3.33], ["Ta", 0.03, -12.92, 6.54], ["Ta", 1.66, -11.35, 4.86], ["Ta", -14.57, -4.88, 1.7], ["Ta", -12.91, -6.52, 3.22], ["Ta", -11.37, -4.8, 1.54], ["Ta", -9.66, -3.24, -0.06], ["Ta", -12.79, -9.76, 6.37], ["Ta", -11.21, -7.95, 4.88], ["Ta", -8.04, -4.93, 1.65], ["Ta", -6.41, -3.26, -0.01], ["Ta", -11.16, -11.35, 8.03], ["Ta", -9.59, -9.65, 6.45], ["Ta", -8.22, -7.91, 4.68], ["Ta", -4.82, -4.81, 1.6], ["Ta", -3.15, -3.19, -0.05], ["Ta", -7.81, -11.21, 7.98], ["Ta", -4.76, -8.09, 4.84], ["Ta", -3.26, -6.49, 3.16], ["Ta", -1.64, -4.89, 1.59], ["Ta", -0.05, -3.24, -0.03], ["Ta", 0.08, -6.63, 3.33], ["Ta", -12.95, -3.21, 3.24], ["Ta", -12.85, -6.5, 6.51], ["Ta", -11.28, -4.88, 4.89], ["Ta", -9.7, -3.31, 3.22], ["Ta", -8.07, -1.65, 1.64], ["Ta", -8.17, -5.04, 4.77], ["Ta", -6.47, -3.31, 3.3], ["Ta", -4.86, -1.6, 1.62], ["Ta", -14.38, -20.97, -1.61]]}, "run_times": ["relaxations with the learned potential PET-MAD, and not DFT, 4 runs (200 atoms): 49 to 104 s each on 4 vCPUs (AMD EPYC).", "PBEsol relaxation, in VASP, 7 runs (200 atoms): 259 to 6,001 s each on 32 vCPUs (AMD EPYC).", "r²SCAN single point with optical matrix elements, in VASP, 6 runs (200 atoms): 2,698 to 3,719 s each on 32 vCPUs (AMD EPYC, Intel Xeon).", "PBEsol single point with optical matrix elements, in VASP, 6 runs (200 atoms): 925 to 2,024 s each on 32 vCPUs (AMD EPYC, Intel Xeon).", "LDA single point with optical matrix elements, in VASP, 6 runs (200 atoms): 1,363 to 2,524 s each on 32 vCPUs (AMD EPYC, Intel Xeon)."]}